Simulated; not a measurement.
{"formula": "UCrP", "space_group": "P2_1/m", "property": "orbital make-up of the electronic states", "method": {"name": "r²SCAN, with Löwdin's projections of the states", "program": "our DFT code", "known_error": "In our tests on 61 crystals, our DFT code and VASP agreed within 0.05 eV on a centre and 1 point on a share nine times in ten, but another choice of orbitals often changes a share by 10 to 60% of itself, and typically moves a centre by 0.1 eV, or by 0.3 for an early metal's d and 0.7 for a metal's p."}, "notes": ["Our DFT code projects the states on free atoms' orbitals, made orthogonal by Löwdin's method, and our own script averages over energy, so counts and shares are approximate.", "A shell's centre is the mean energy of the middle 80% of its filled states, over all its element's atoms, and its marks are the means around their 10% and 90% points. Its count includes its share of the bonds, so a formally empty shell has one too.", "Energies are from the Fermi level, and states are counted down to −12 eV, or −17 for U 6d, Cr 3d and P 3p. A shell may have gaps between its marks, so its centre is a mean and needn't be a level. Weight in a distant band can pull a mark far out, and the centre too.", "In reality the 5f states of U are much changed by spin–orbit coupling and by correlation, which are left out, so their figures are only a rough guide.", "Densities of states are of both spins, and are converged to about 5%, except beside narrow peaks and in dips. Those at the Fermi level are averaged over about 0.1 eV, so beside a steep edge they take in its tail.", "The rest of the states lies in shells that aren't named, such as most elements' outer s, or in no orbital, as between the atoms. Most metals' empty p shells aren't projected on, so their neighbours' counts and shares take in part of that weight.", "The d shell of U is wide enough to take in part of the neighbours' states, so its weight in the filled states and at the Fermi level can be too high.", "The remaining notes are on the crystal's structure and ground state.", "r²SCAN puts the magnetic metals Cr, Fe and Co too low in energy beside many of their compounds, so one that has been made can seem unstable, most of all where that element is among its competing phases.", "DFT can miss strong correlation in the 5f bands of uranium, so the real states at the Fermi level may be quite different.", "r²SCAN can give a metal moments that are too large, or that the real one lacks, and can choose the wrong order.", "r²SCAN's large moments on Cr made several metals' volumes over 5% too large in our tests."], "structure": {"cell": {"a": 3.773, "b": 3.691, "c": 7.026, "beta": 97.68}, "sites": [["U", "2e", 0.1533, 0.25, 0.1053], ["Cr", "2e", 0.7535, 0.25, 0.5009], ["P", "2e", 0.3128, 0.25, 0.7237]], "relaxed_in": "r²SCAN", "starting_structure": "a calculated one from the Alexandria database"}, "values": {"filled_shells": {"U 6d": {"electrons_per_atom": 2.7, "centre_eV": -3.35, "lower_mark_eV": null, "upper_mark_eV": -0.9}, "U 5f": {"electrons_per_atom": 3.2, "centre_eV": -0.93, "lower_mark_eV": -2.9, "upper_mark_eV": -0.2}, "Cr 3d": {"electrons_per_atom": 5.1, "centre_eV": -2.41, "lower_mark_eV": -5.0, "upper_mark_eV": -0.8}, "P 3p": {"electrons_per_atom": 3.4, "centre_eV": -4.41, "lower_mark_eV": -5.9, "upper_mark_eV": -2.0}}, "states_at_the_fermi_level_per_eV_per_atom": 0.68, "mean_states_per_eV_per_atom_in_ranges_from_the_fermi_level": {"−1.5 to 0 eV": 1.03, "−0.3 to 0 eV": 0.77, "0 to 0.3 eV": 0.76, "0 to 1.5 eV": 1.53}, "shares_at_the_fermi_level_percent": {"U 5f": 63, "Cr 3d": 21, "U 6d": 8, "P 3p": 4, "the rest": 5}, "states_at_the_fermi_level_per_eV_per_atom_of_its_element": {"U 6d": 0.16, "U 5f": 1.28, "Cr 3d": 0.43, "P 3p": 0.075}}, "ground_state": {"method": "r²SCAN", "program": "our DFT code", "energy_above_hull_meV_per_atom": 195, "magnetic_order": "antiferromagnetic"}, "notes_on_the_results": {"notes": ["Part of U 6d lies far down, among the s bands, which pull its lower mark down to −8.7 eV, so that isn't given as a value.", "Within 1.5 eV of the Fermi level the density of states, per eV and atom and averaged over about 0.1 eV, is highest (2.22) at the upper end of that range. Within 1.5 eV of the Fermi level it is lowest (0.68) at +0.05 eV.", "The remaining notes are on the crystal's structure and ground state.", "The crystal's relaxation began in space group P-1 with 6 atoms in the primitive cell, and ended within 0.03 Å of the higher symmetry of space group P2_1/m."]}, "run_times": {"this_property": ["Our DFT code, r²SCAN single point with density of states (12 atoms, 300 k-points, 1,620-point k-mesh for the density of states, spin-polarised): 66 s on 16 vCPUs (Intel Xeon)."]}}